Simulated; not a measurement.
{"conductor": "RuAl (CsCl type)", "boundary": "Σ13 (431)[-111] symmetric tilt boundary", "disorientation_deg": 27.8, "series": ["The resistance of grain boundaries in RuAl (CsCl type): symmetric tilt about [-111]", "The resistance of the Σ13 (431)[-111] symmetric tilt boundary in cubic conductors"], "method": "Landauer transmission at zero bias between two semi-infinite perfect crystals, from plane-wave PAW DFT in our DFT code, in r²SCAN, PBEsol and LDA, all on one structure. The junction's potential comes from a slab of 168 atoms, with about 15 Å or more of each crystal, k-points that span 38 Å or more, a Gaussian smearing of 0.1 eV and no search for lower electronic states. The program then solved that slab again with Fermi–Dirac occupations at 300 K, on k-points that it chose for an error of 1% in the resistance (122 inequivalent ones in r²SCAN, where the table of runs counts the first run's). Each crystal's potential comes from a bulk run of its own. The plane waves fade out smoothly around 450 eV in r²SCAN, 360 eV in PBEsol and 450 eV in LDA. The conductance per area, G, is averaged over the electrons' energies at 300 K, with the atoms at rest, and is summed over 335 inequivalent k-points in r²SCAN, which the program refined. With G₁ and G₂ the perfect crystals' ballistic conductances, the specific resistance is 1/G − (1/G₁ + 1/G₂)/2, a formula that takes the arriving electrons' directions to be randomised. G is both spins' sum, as if they mixed freely in the crystals. 1 fΩ m² is 10⁻¹⁵ Ω m².", "structure_found_by": "The clean boundary is flat, ordered and at 0 K. 643 trials on interatomic potentials, ranked by the learned potential PET-MAD, proposed its forms, at the crystal's own composition. r²SCAN relaxed the best in a periodic bicrystal, whose boundaries are about 13 Å apart, and this is the lowest that ended soundly, or the simplest that ties with it. It was then set between two perfect crystals at r²SCAN's lattice, which were held at the offset of that bicrystal's grains, and r²SCAN relaxed the 19 Å between them again, in a slab with about 7 Å or more of each.", "tests": "On 15 ordered grain boundaries in 11 conductors, 25 Å of each crystal in the slab changed the resistance by at most 0.5%. Relaxing a region about 10 Å thicker around each of those boundaries changed its resistance by at most 2%. As a second code, SIESTA with TBtrans repeated 200 of our smaller ordered boundaries in PBEsol, on the same structures and by the same formula. Of those, 95 had a guest, and 183 were drawn at random. It gave no result on 2 more. Our DFT code's whole resistance differed from SIESTA's by a median 1.3%, and by at most 20%.", "lab_check": "We found no usable measurement of the resistance of a boundary or fault in such a compound. On elemental metals' clean boundaries this method missed its lab check, as in earlier studies, since real polycrystals resisted up to several times as much.", "doubts": ["Some of these results are doubtful; see the notes after them."], "results": {"r²SCAN": {"specific_resistance_fOhm_m2": 1.24, "conductance_per_fOhm_m2": 0.5079, "perfect_crystal's_ballistic_conductance_per_fOhm_m2": 1.36, "percent_of_channels_reflected": 62.8, "specific_resistance_by_spin_fOhm_m2": {"up": 2.33, "down": 2.63}, "program's_estimate_of_the_k_sum's_error_in_the_conductance_percent": 0.8}, "PBEsol": {"specific_resistance_fOhm_m2": 1.06, "conductance_per_fOhm_m2": 0.5586, "perfect_crystal's_ballistic_conductance_per_fOhm_m2": 1.37, "percent_of_channels_reflected": 59.2, "specific_resistance_by_spin_fOhm_m2": {"up": 2.12, "down": 2.12}, "program's_estimate_of_the_k_sum's_error_in_the_conductance_percent": 0.8}, "LDA": {"specific_resistance_fOhm_m2": 1.05, "conductance_per_fOhm_m2": 0.5616, "perfect_crystal's_ballistic_conductance_per_fOhm_m2": 1.37, "percent_of_channels_reflected": 58.9, "specific_resistance_by_spin_fOhm_m2": {"up": 2.1, "down": 2.1}, "program's_estimate_of_the_k_sum's_error_in_the_conductance_percent": 0.8}}, "range_across_methods_as_percent_of_their_mean": 16.7, "resistivity_that_one_such_boundary_across_a_line_every_10_nm_would_add_uOhm_cm": {"r²SCAN": 12.4, "PBEsol": 10.6, "LDA": 10.5}, "copper_calculated_likewise": {"boundary": "Σ5 (210)[001] symmetric tilt boundary", "specific_resistance_fOhm_m2": {"r²SCAN": 0.142, "PBEsol": 0.14, "LAK": 0.146}, "this_boundary's_over_that": {"r²SCAN": 8.7, "PBEsol": 7.6}}, "the_boundary": {"about": "In r²SCAN, for the clean boundary in the periodic bicrystal. A bond joins unlike atoms within 3.23 Å. An atom is disturbed if its neighbours lie, as a root mean square, over a tenth of the shortest bond from their places in either grain.", "lattice_constants_A": [2.983, 2.983, 2.983], "energy_J_m2": 1.595, "excess_volume_A3_per_A2": 0.31, "repeat's_area_A2": 45.4, "the_boundary's_plane_is": "a glide plane", "disturbed_atoms_per_nm2": 35.3, "net_bonds_missing_per_nm2": 17.6, "shortest_distances_A": {"bicrystal": {"Al–Al": 2.59, "Al–Ru": 2.4, "Ru–Ru": 2.44}, "bulk": {"Al–Al": 2.98, "Al–Ru": 2.58, "Ru–Ru": 2.98}}}, "its_electrons": {"method": "r²SCAN", "percent_reflected_at_0.15_eV_below_the_Fermi_level_at_it_and_0.15_eV_above": [61, 63, 64], "least_and_most_Bader_charge_e": {"between_the_crystals": {"Al": [1.93, 2.13], "Ru": [-2.49, -1.73]}, "in_the_lower_crystal": {"Al": 2.12, "Ru": -2.12}}, "least_and_most_moment_muB": {"Al": [0.0, 0.0], "Ru": [-0.02, 0.32]}}, "structure": {"repeat_in_the_plane_A": [[5.1668, 0.0, 0.0], [-1.7223, 8.7818, 0.0]], "lower_crystal": {"fills_the_heights_below_A": 3.081, "vectors_A": [[-5.1668, 0.0, 0.0], [1.7223, -8.7818, 0.0], [1.7223, 2.3643, 0.585]], "atoms_A": [["Ru", -1.292, 1.52, 3.958], ["Al", -0.431, 2.195, 6.299]]}, "atoms_between_A": [["Al", 3.018, 7.94, 3.379], ["Ru", 0.434, 7.94, 3.375], ["Al", 1.287, 1.523, 3.958], ["Ru", 3.872, 1.519, 3.956], ["Al", 3.018, 3.888, 4.553], ["Ru", 0.433, 3.888, 4.546], ["Al", -0.444, 6.249, 5.121], ["Ru", 2.142, 6.251, 5.124], ["Al", 1.29, 8.616, 5.726], ["Ru", -1.294, 8.622, 5.725], ["Al", -0.444, 2.201, 6.293], ["Ru", 2.14, 2.197, 6.295], ["Al", 1.302, 4.57, 6.894], ["Ru", 3.879, 4.57, 6.898], ["Ru", 0.396, 6.915, 7.456], ["Al", 2.986, 6.925, 7.461], ["Ru", 3.883, 0.516, 8.059], ["Al", 1.314, 0.519, 8.089], ["Al", 3.021, 2.864, 8.616], ["Ru", 0.44, 2.877, 8.626], ["Ru", 2.191, 5.228, 9.251], ["Al", -0.392, 5.253, 9.271], ["Al", 1.241, 7.552, 9.697], ["Ru", -1.338, 7.608, 9.819], ["Al", 4.834, 1.233, 10.363], ["Ru", 2.272, 1.209, 10.491], ["Al", 1.302, 3.527, 10.872], ["Ru", 3.896, 3.555, 11.011], ["Al", 3.028, 5.996, 11.582], ["Ru", 0.482, 5.951, 11.731], ["Al", -0.68, 8.32, 12.015], ["Ru", 1.875, 8.332, 12.055], ["Ru", 2.736, 3.941, 13.139], ["Al", 0.181, 3.929, 13.179], ["Ru", 1.343, 1.56, 13.463], ["Al", 3.889, 1.605, 13.612], ["Ru", 3.035, 7.946, 14.184], ["Al", 0.441, 7.918, 14.322], ["Ru", 1.41, 5.6, 14.703], ["Al", 3.973, 5.624, 14.831], ["Ru", -0.477, 3.217, 15.375], ["Al", 2.102, 3.161, 15.497], ["Al", 0.469, 0.862, 15.923], ["Ru", 3.052, 0.838, 15.944], ["Ru", -0.421, 7.268, 16.569], ["Al", 2.16, 7.255, 16.578], ["Al", 0.453, 4.91, 17.105], ["Ru", 3.022, 4.907, 17.135], ["Al", 3.847, 2.535, 17.733], ["Ru", 1.257, 2.524, 17.739], ["Ru", 4.74, 0.179, 18.296], ["Al", 2.163, 0.18, 18.3], ["Al", -1.305, 6.592, 18.901], ["Ru", 1.279, 6.588, 18.899], ["Al", 2.151, 4.225, 19.469], ["Ru", -0.433, 4.231, 19.469], ["Al", 0.418, 1.858, 20.073], ["Ru", 3.003, 1.861, 20.07], ["Al", 2.156, 8.279, 20.641], ["Ru", -0.428, 8.278, 20.649], ["Al", 0.426, 5.914, 21.236], ["Ru", 3.011, 5.91, 21.238], ["Al", 3.879, 3.549, 21.815], ["Ru", 1.295, 3.549, 21.819]], "upper_crystal": {"fills_the_heights_above_A": 22.113, "vectors_A": [[5.1668, 0.0, 0.0], [-1.7223, 8.7818, 0.0], [-1.7223, -2.3643, 0.585]], "atoms_A": [["Ru", -0.431, 7.262, 16.556], ["Al", -1.292, 6.586, 18.896]]}}, "notes_on_the_results": {"doubts": ["In PBEsol and LDA: the program warned of lost moment."]}, "run_times": ["r²SCAN relaxation between two leads, in our DFT code (112 atoms): 21 s on one H200.", "r²SCAN transmission in our DFT code (168 atoms): 671 s on one H200.", "PBEsol transmission in our DFT code (168 atoms): 423 s on one H200.", "LDA transmission in our DFT code (168 atoms): 553 s on one H200."]}